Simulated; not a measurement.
{"formula": "Ba4GdMn3O12", "space_group": "R-3m", "property": "plasma frequency and Fermi velocity", "method": {"name": "r²SCAN+U (U = 1.7 eV on Mn)", "program": "The DFT code and BoltzTraP2 26.3.1", "known_error": "In our tests on 28 metals, its plasma frequencies missed the measured ones by 13% in the median and were mostly too high, most of all in the magnets Fe and FeSn, at 1.7 and 2.6 times the measured."}, "notes": ["BoltzTraP2 interpolated the bands from 213 irreducible k-points. The sums over the Fermi surface are at 300 K, without spin–orbit coupling. The plasma frequency is Drude's, unscreened. All electrons are taken to have one mean free path λ, which isn't calculated. Correlations that make electrons heavier are left out.", "These figures depend on the U, and this method can leave a real Mott insulator metallic.", "These are the figures of the magnetic order that is given, and can change much with that order.", "The remaining notes are on the crystal's structure and ground state.", "r²SCAN+U can choose the wrong magnetic order, or give one to a crystal that really has none."], "caution": "The crystal's structure or ground state is in some doubt; see the notes after the results.", "structure": {"cell": {"a": 5.822, "c": 28.651}, "sites": [["Ba", "6c", 0, 0, 0.1304], ["Ba", "6c", 0, 0, 0.2821], ["Gd", "3a", 0, 0, 0], ["Mn", "3b", 0, 0, 0.5], ["Mn", "6c", 0, 0, 0.4118], ["O", "18h", 0.1461, 0.8539, 0.4582], ["O", "18h", 0.1551, 0.8449, 0.6211]], "relaxed_in": "r²SCAN+U (U = 1.7 eV on Mn)", "starting_structure": "a guess, made by putting other elements into another crystal's structure, and relaxing or resizing it with learned potentials"}, "values": {"plasma_frequency_eV": 0.73, "rms_fermi_velocity_1e5_m_per_s": 0.77, "resistivity_times_mean_free_path_1e-16_ohm_m2": 77.1, "lowest_plasma_frequency_eV": 0.47, "highest_plasma_frequency_eV": 0.82, "resistivity_times_mean_free_path_along_best_axis_1e-16_ohm_m2": 61.7, "resistivity_times_mean_free_path_along_worst_axis_1e-16_ohm_m2": 154, "spin_polarisation_of_current_percent": 99}, "ground_state": {"method": "r²SCAN+U", "program": "dft", "energy_above_hull_meV_per_atom": 15, "magnetic_order": "ferrimagnetic", "kind_of_order_is_decided_in_this_method": false}, "notes_on_the_results": {"notes": ["The plasma frequency is 0.82 eV in the ab plane and 0.47 along c, with a root mean square of 0.73.", "The resistivity times λ is 61.7 × 10⁻¹⁶ Ω m² in the ab plane and 154 along c, with a harmonic mean of 77.1.", "The mean plasma frequency is 0.72 eV for the majority spin and 0.06 eV for the minority spin, which add in squares. In these sums the two spins have 0.47 and 0.00 states per eV and atom. With one relaxation time, the current's spin polarisation is 99%, in favour of the majority spin.", "The remaining notes are on the crystal's structure and ground state.", "The magnetic order is undecided, since the lowest states are too close to rank with confidence.", "The ground state's Fermi level lies about 0.3 eV below a gap of about 2.5 eV, with 1 hole between them for every 20 atoms. A functional without exact exchange, or a high symmetry, can spread out a carrier that the real crystal traps.", "The crystal comes out as a metal with its U, which suits insulators: a U favours moments, and an order of charges or orbitals that would open a gap can be missed."]}, "run_times": {"this_property": ["r²SCAN+U single point with band energies, 5 runs (20 atoms, 392 k-points, spin-polarised): from 29 s (bands at 213 k-points) to 2.5 min (bands at 320 k-points) on 16 vCPUs, summing to 7.1 min.", "BoltzTraP2, band interpolation and Boltzmann transport, 3 runs (20 atoms, 17 bands): from 4 s (35 irreducible k-points) to 7 s (213 irreducible k-points) on 4 vCPUs (AMD EPYC), summing to 16 s.", "Together these used 1.9 vCPU-hours."]}}